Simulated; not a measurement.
{"formula": "In4SnSe8", "space_group": "R3m", "property": "lattice thermal conductivity", "of": {"temperature_K": 600}, "method": {"name": "the phonons' Boltzmann equation with three-phonon, four-phonon and isotope scattering, and wave-like tunnelling between branches, on forces from r²SCAN+rVV10", "program": "The DFT code, phono3py 4.13 and FourPhonon 1.3, with our own scripts for the force constants", "known_error": "In our test of r²SCAN near 300 K on 7 crystals with such strongly damped phonons, it was typically a factor of 1.4 from the measured value, and mostly too low."}, "notes": ["The crystal is taken as perfectly ordered, and any mixing of its elements on one kind of site, as in a solid solution, would usually lower the conductivity, and greatly if their masses differ widely.", "The conductivity is a mean over directions, for the perfect lattice as it is at 0 K, whether or not that survives to this temperature.", "The force constants were fitted to the forces in 108 randomly displaced supercells, without the long-range forces of Born charges, for which the crystal's gap in r²SCAN+rVV10 is too narrow.", "The strongest bonds set the cubic forces' share, which says little of a loosely held atom.", "The carriers' medians are weighted by the heat that each mode carries, and that of the free path needn't be the product of the other two. These medians follow whichever modes still carry the heat, so more scattering can raise them.", "Branches are counted from the lowest at each wavevector.", "The phonons' mesh has 729 wavevectors, and a listed mode's share of the heat is that of all its equivalent wavevectors together. The modes nearest Γ also stand for the longer waves that the mesh misses, so their shares, and those of the lowest frequencies, depend on the mesh. The four-phonon rates are sampled at random, so the lifetime and share of a mode that is scattered mostly that way can be far off.", "Tunnelling between branches is in the conductivity, and is left out of the shares of the heat and of the medians.", "An element's sites are numbered in the order in which the structure lists them.", "Wavevectors q are in the reciprocal axes of the conventional cell.", "The values leave out spin–orbit coupling."], "caution": "Some of these results are doubtful; see the notes after them.", "values": {"conductivity_W_per_m_K": 0.87, "conductivity_by_axis_W_per_m_K": {"a": 0.85, "b": 0.85, "c": 0.91}, "isotopically_pure_conductivity_W_per_m_K": 0.87, "conductivity_in_100_nm_grains_W_per_m_K": 0.67, "conductivity_by_axis_within_one_100_nm_grain_W_per_m_K": {"a": 0.65, "b": 0.65, "c": 0.7}, "frequency_below_which_heat_is_carried_in_100_nm_grains_cm-1": {"50%": 28, "90%": 86}, "percent_of_heat_by_the_lowest_three_branches_in_100_nm_grains": 68, "lattice_thermal_diffusivity_mm2_per_s": 0.57, "isochoric_heat_capacity_MJ_per_m3_K": 1.53, "heat_carriers": {"median_free_path_nm": 25, "median_speed_km_per_s": 1.9, "median_lifetime_ps": 12, "percent_of_heat_capacity_that_carries_half_the_heat": 0.32}, "frequency_below_which_heat_is_carried_cm-1": {"50%": 22, "90%": 67}, "percent_of_heat_by_frequency_cm-1": {"0 to 20": 41, "20 to 40": 36, "40 to 60": 12, "60 to 80": 3, "80 to 100": 2, "100 to 120": 2, "over 120": 4}, "percent_of_heat_by_branch": {"1": 20, "2": 33, "3": 24, "4": 1, "5": 2, "6": 9, "7 to 39": 10}, "modes_that_carry_the_most_heat": [{"branch": 3, "at": "q = (1/9, 0, 0)", "equivalent_wavevectors": 6, "frequency_cm-1": 20, "speed_km_per_s": 3.7, "lifetime_ps": 39, "percent_of_heat": 13.1}, {"branch": 2, "at": "q = (1/9, 0, 0)", "equivalent_wavevectors": 6, "frequency_cm-1": 10, "speed_km_per_s": 2.0, "lifetime_ps": 61, "percent_of_heat": 6.2}, {"branch": 3, "at": "q = (0, 0, 1/3)", "equivalent_wavevectors": 2, "frequency_cm-1": 22, "speed_km_per_s": 3.8, "lifetime_ps": 33, "percent_of_heat": 4.7}, {"branch": 2, "at": "q = (1/9, 0, 1/3)", "equivalent_wavevectors": 6, "frequency_cm-1": 17, "speed_km_per_s": 2.3, "lifetime_ps": 34, "percent_of_heat": 4.1}, {"branch": 1, "at": "q = (1/9, 0, 0)", "equivalent_wavevectors": 6, "frequency_cm-1": 8, "speed_km_per_s": 1.6, "lifetime_ps": 47, "percent_of_heat": 3.2}, {"branch": 1, "at": "q = (0, 1/9, 1/3)", "equivalent_wavevectors": 6, "frequency_cm-1": 15, "speed_km_per_s": 2.2, "lifetime_ps": 24, "percent_of_heat": 2.8}, {"branch": 2, "at": "q = (0, 1/9, 1/3)", "equivalent_wavevectors": 6, "frequency_cm-1": 16, "speed_km_per_s": 1.9, "lifetime_ps": 33, "percent_of_heat": 2.8}, {"branch": 2, "at": "q = (1/9, 1/9, 0)", "equivalent_wavevectors": 6, "frequency_cm-1": 20, "speed_km_per_s": 2.1, "lifetime_ps": 31, "percent_of_heat": 2.7}], "heat_capacity_weighted_anharmonic_linewidth_percent_of_frequency": 7.4, "cubic_forces_at_classical_thermal_displacements_percent_of_harmonic": 28, "four_phonon_percent_of_heat_carrying_phonons_scattering": 18, "tunnelling_percent_of_conductivity": 23}, "structure": {"cell": {"a": 7.906, "c": 19.347}, "sites": [["In", "3a", 0, 0, 0], ["In", "9b", 0.152, 0.848, 0.4665], ["Sn", "3a", 0, 0, 0.6205], ["Se", "3a", 0, 0, 0.3804], ["Se", "3a", 0, 0, 0.8664], ["Se", "9b", 0.1546, 0.8454, 0.716], ["Se", "9b", 0.1677, 0.8323, 0.2166]], "relaxed_in": "r²SCAN+rVV10", "starting_structure": "a calculated one, made by putting other elements into a structure from the Materials Project or the Crystallography Open Database and relaxing it with the learned potential PET-OMat"}, "ground_state": {"method": "r²SCAN+rVV10", "program": "dft", "energy_above_hull_meV_per_atom": 12, "magnetic_order": "none"}, "notes_on_the_results": {"notes": ["The conductivity would be 18% higher without four-phonon scattering, and unchanged in the relaxation-time approximation.", "Our own correction for the longest sound waves, which phono3py's mesh samples poorly, gives 14% of the conductivity.", "The grains' walls are taken to scatter every phonon. The conductivity in grains includes 0.20 W/(m K) of tunnelling, which was calculated again with the walls' scattering added to the modes' widths. The values by axis within one grain include tunnelling.", "Tunnelling isn't calculated again for the mean values without four-phonon scattering and with one isotope of each element, but is held at 0.20 W/(m K).", "By the fitted force constants, the lowest optical mode at Γ is 36 cm⁻¹, with 40% of its kinetic energy on In (40% on In2), 39% on Se (23% on Se4 and 14% on Se1) and 21% on Sn; and the lowest mode of the waves that double the cell, at q = (1/2, 0, 1/2), is 24 cm⁻¹, moving the atoms mostly along c, with 47% of its kinetic energy on Se (24% on Se4 and 14% on Se3), 39% on In (36% on In2) and 14% on Sn. Under 40 cm⁻¹ the fit can be off by tens of cm⁻¹, and can hide a weak instability. A mode can be low because its atoms are heavy, so these shares needn't show which atom is held most loosely.", "At 600 K its phonons are strongly damped. Heat then also shifts their frequencies, which is left out, and can change the value by a third or more.", "A separate calculation of its harmonic spectrum, by frozen waves, found no imaginary mode at its own wavevectors.", "The remaining notes are on the crystal's structure and ground state.", "In r²SCAN+rVV10, a gap as narrow as this crystal's is often half the real one, or less."]}, "run_times": {"this_property": ["Drawing of randomly displaced supercells: 1 s on 4 vCPUs (Intel Xeon).", "r²SCAN+rVV10 single point, 17 runs: from 3 s (39 atoms, 24 k-points) to 5 s (65 atoms, 30 k-points) on one H100 GPU, summing to 77 s.", "r²SCAN+rVV10 single point, 19 runs: from 28 s (39 atoms, 24 k-points) to 1.7 min (65 atoms, 24 k-points) on 16 vCPUs, summing to 20 min.", "r²SCAN+rVV10 single point, 76 runs: from 61 s (39 atoms, 24 k-points) to 13 min (65 atoms, 16 k-points) on 4 vCPUs, summing to 4.2 h.", "phono3py and FourPhonon, phonon Boltzmann transport with three-phonon scattering and randomly sampled four-phonon processes, after a fit of force constants to given forces (13 atoms, 729 three-phonon q-points): 5.8 min on 16 vCPUs (AMD EPYC).", "Together these used 24 vCPU-hours and 77 s of an H100."]}}